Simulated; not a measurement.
{"formula": "Ca8N4S", "space_group": "F-43m", "property": "phonon spectrum", "method": {"name": "harmonic phonons by finite displacements in r²SCAN", "program": "The DFT code for the forces and phonopy 4.13 for the interpolation, with our own scripts for the force constants and sums", "known_error": "In our tests of r²SCAN on insulators without moments, the highest optical frequency at Γ, without any longitudinal shift, was typically 1.3% from the measured one (91 crystals) and the entropy at 298 K 1.2% (62), with nine in ten within about 6 and 4%, but one soft polar mode was 30% too low."}, "notes": ["The force constants are from frozen waves at 3 distinct wavevectors, on a superlattice that is at least 14 Å across.", "The LO–TO splitting is from Born charges and ε∞ found by perturbation theory with r²SCAN.", "The sums over the modes are given whether or not the crystal survives to each temperature, and leave out anharmonicity and thermal expansion.", "An instability between the calculated wavevectors could be missed, as could a weak one to a uniform strain.", "The Debye temperature is that of a Debye spectrum with the same mean frequency, and can lie far from the usual one, which rests on the sound waves.", "The dispersion's lines are in the reciprocal axes of the conventional cell, and run from Γ up to the wave that doubles the primitive cell. A point with * is interpolated, which is least sure for the lowest branches, and can make a real mode imaginary. At ζ = 0 the longitudinal modes have their shift for that direction."], "values": {"has_imaginary_modes": false, "highest_frequency_cm-1": 489, "optical_frequencies_at_gamma_cm-1": [126, 126, 126, 137, 137, 137, 143, 143, 143, 166, 166, 182, 182, 182, 233, 233, 265, 265, 265, 274, 274, 274, 292, 320, 320, 320, 326, 326, 326, 336, 336, 358, 419, 419, 419, 489], "frequencies_at_zone_boundary_cm-1": {"L": [49, 49, 105, 105, 126, 139, 139, 142, 153, 157, 157, 160, 180, 180, 188, 193, 193, 219, 219, 227, 252, 252, 273, 283, 287, 300, 300, 320, 320, 326, 326, 358, 358, 359, 393, 393, 431, 462, 488], "X": [68, 68, 109, 109, 136, 140, 142, 147, 147, 162, 162, 172, 179, 188, 188, 200, 204, 212, 213, 234, 234, 240, 273, 279, 296, 300, 300, 308, 320, 320, 358, 362, 362, 386, 388, 388, 416, 466, 467]}, "dispersion_cm-1": {"(ζ, 0, 0)": {"ζ = 0": [0, 0, 0, 126, 126, 132, 137, 137, 137, 143, 143, 143, 166, 166, 182, 182, 182, 233, 233, 265, 265, 267, 274, 274, 274, 292, 320, 320, 321, 326, 326, 336, 336, 358, 390, 419, 419, 468, 489], "ζ = 1/2*": [48, 48, 82, 115, 115, 138, 142, 142, 142, 149, 153, 153, 178, 182, 182, 185, 189, 224, 227, 251, 251, 254, 281, 286, 292, 292, 300, 320, 320, 326, 336, 336, 351, 356, 409, 409, 422, 451, 487], "ζ = 1": [68, 68, 109, 109, 136, 140, 142, 147, 147, 162, 162, 172, 179, 188, 188, 200, 204, 212, 213, 234, 234, 240, 273, 279, 296, 300, 300, 308, 320, 320, 358, 362, 362, 386, 388, 388, 416, 466, 467]}, "(ζ, ζ, 0)": {"ζ = 0": [0, 0, 0, 126, 126, 132, 137, 137, 137, 143, 143, 143, 166, 166, 182, 182, 182, 233, 233, 265, 265, 267, 274, 274, 274, 292, 320, 320, 321, 326, 326, 336, 336, 358, 390, 419, 419, 468, 489], "ζ = 1/2*": [48, 81, 100, 105, 126, 127, 139, 145, 149, 151, 157, 162, 180, 184, 189, 193, 196, 219, 221, 234, 244, 251, 278, 282, 288, 296, 316, 319, 321, 324, 326, 342, 360, 361, 394, 404, 435, 455, 483], "ζ = 1": [68, 68, 109, 109, 136, 140, 142, 147, 147, 162, 162, 172, 179, 188, 188, 200, 204, 212, 213, 234, 234, 240, 273, 279, 296, 300, 300, 308, 320, 320, 358, 362, 362, 386, 388, 388, 416, 466, 467]}, "(ζ, ζ, ζ)": {"ζ = 0": [0, 0, 0, 126, 126, 132, 137, 137, 137, 143, 143, 143, 166, 166, 182, 182, 182, 233, 233, 265, 265, 267, 274, 274, 274, 292, 320, 320, 321, 326, 326, 336, 336, 358, 390, 419, 419, 468, 489], "ζ = 1/4*": [32, 32, 84, 115, 115, 130, 139, 139, 149, 149, 151, 151, 176, 176, 183, 183, 188, 227, 227, 251, 257, 257, 273, 287, 291, 291, 304, 320, 320, 327, 327, 341, 341, 355, 410, 410, 412, 467, 488], "ζ = 1/2": [49, 49, 105, 105, 126, 139, 139, 142, 153, 157, 157, 160, 180, 180, 188, 193, 193, 219, 219, 227, 252, 252, 273, 283, 287, 300, 300, 320, 320, 326, 326, 358, 358, 359, 393, 393, 431, 462, 488]}}, "density_of_states": {"bin_width_cm-1": 25, "percent_of_modes": [0, 1, 3, 2, 5, 11, 8, 11, 5, 6, 2, 9, 10, 5, 6, 3, 3, 2, 3, 2]}, "mean_frequency_cm-1": 246, "mean_frequency_by_element_cm-1": {"Ca": 200, "N": 346, "S": 211}, "debye_temperature_of_the_mean_frequency_K": 471, "widest_gap_cm-1": 0, "zero_point_energy_meV_per_atom": 45.7, "vibrational_free_energy_meV_per_atom": {"50 K": 45, "100 K": 43, "200 K": 31, "298 K": 9, "600 K": -98, "1000 K": -298}, "vibrational_entropy_J_per_K_mol_atoms": {"50 K": 1.6, "100 K": 6.5, "200 K": 17.1, "298 K": 25.3, "600 K": 41.5, "1000 K": 54.0}, "isochoric_heat_capacity_J_per_K_mol_atoms": {"50 K": 3.8, "100 K": 11.0, "200 K": 19.0, "298 K": 21.9, "600 K": 24.1, "1000 K": 24.6}, "isochoric_specific_heat_at_298_K_J_per_g_K": 0.696, "mean_on_site_force_constant_N_per_m": {"Ca": 110, "N": 106, "S": 103}, "rms_displacement_along_one_axis_at_298_K_Å": {"Ca": 0.104, "N": 0.104, "S": 0.122}, "rms_displacement_along_one_axis_at_0_K_Å": {"Ca": 0.051, "N": 0.064, "S": 0.058}}, "structure": {"cell": {"a": 10.53}, "sites": [["Ca", "16e", 0.1445, 0.1445, 0.1445], ["Ca", "16e", 0.6082, 0.6082, 0.6082], ["N", "16e", 0.376, 0.376, 0.376], ["S", "4a", 0, 0, 0]], "relaxed_in": "r²SCAN", "starting_structure": "a calculated one from the Alexandria database"}, "ground_state": {"method": "r²SCAN", "program": "dft", "energy_above_hull_meV_per_atom": 55, "magnetic_order": "none"}, "notes_on_the_results": {"notes": ["The optical frequencies at Γ are without the shift of the longitudinal modes, which takes none above the highest.", "The zone's boundary is listed only where a wave doubles the cell. The softest mode there has 76% of its kinetic energy on Ca, 13% on S and 11% on N, and moves the atoms mostly across the wavevector.", "The spectrum has no gap wider than 6 cm⁻¹.", "The remaining notes are on the crystal's structure and ground state.", "At its size, the gap in r²SCAN is typically 20 to 40% too narrow, by our tests, and can be under half the real one."]}, "run_times": {"this_property": ["r²SCAN single point (13 atoms, 128 k-points): 18 s on 4 vCPUs (AMD EPYC).", "r²SCAN single point, 23 runs: from 12 s (13 atoms, 128 k-points) to 29 s (26 atoms, 64 k-points) on 16 vCPUs (AMD EPYC), summing to 8.8 min.", "r²SCAN DFPT permittivity and Born charges with their ground state (13 atoms, 5×5×5 k-mesh, further k-points of its own for the field's response): 18 s on 16 vCPUs (AMD EPYC).", "phonopy, phonon spectrum and thermal properties from given force constants (13 atoms): 3 s on 4 vCPUs (AMD EPYC).", "phonopy, phonon density of states from given force constants (13 atoms): 2 s on 4 vCPUs (AMD EPYC).", "phonopy, phonon dispersion from given force constants (13 atoms): 2 s on 4 vCPUs (AMD EPYC).", "Together these used 2.4 vCPU-hours."]}}